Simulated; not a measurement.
{"kind": "a ferroelectric domain wall's energy and its barrier to moving", "material": "BaTiO₃", "phase": "the tetragonal perovskite (P4mm), whose non-polar parent is cubic", "condition": "a bulk crystal strained across its polar axis, by −0.5% in both directions, with c relaxed, as in a film", "wall": "180° wall on (110)", "method": "Plane-wave PAW DFT at 0 K, with no applied field and no zero-point energy, in our DFT code, whose builds are named with the runs below. The main method is r²SCAN+rVV10, on whose forces the structures were relaxed. The periodic cell has 55 sites and two walls, and is 31 Å long. Its first two vectors are the single domain's, and its third was free, under that domain's own stress, so that the energies are enthalpies. The two domains were joined at a plane and relaxed, from 2 starts. The learned potential PET-MAD then relaxed 15 shaken or shifted copies of one wall, and found no other low form that passed our tests. The step is a climbing elastic band of 5 images, on which one wall moves by 2.79 Å to its next like place, everywhere at once. PET-MAD relaxed 2 starting paths, and DFT 1 of them, with steps that the potential proposed. All that was done again in r²SCAN and PBEsol, each from its own relaxed crystal. The values in LDA and HSE06 are single points on the main method's structures, which tend to agree better than separate relaxations would. In one test such points' barriers in the LDA and HSE06 changed by 15 mJ/m² with the cell's length, or about a fifth of a typical 180° wall's. Our DFT code's energies are on a 6×4×1 k-mesh through Γ, where the relaxations had it shifted, at a cutoff of 540 eV (510 in HSE06). Its search for lower electronic states was on for each of those points, which were closed shells, without spin. A real wall moves far more easily, by small nuclei and with the help of heat.", "numerical_checks": "In a few early wurtzites and PbTiO₃, VASP's wall energies and barriers on the same structures lay within 3% of these. In 19 walls a search three times as wide changed no energy by over 0.1%, and lowered no barrier by over 3.4 mJ/m² (7%). In short cells of 17 wurtzites and PbTiO₃ the RPA's wall energies lay 3 to 14% over r²SCAN's, and its barriers within 9%. In AgI, CuI and CuBr its energies were 25 to 290% higher, and its barriers up to 41%. In nine fluorites its energies lay within 3%, but for the Pbca wall's, which were about 10 mJ/m² (35 to 71%) lower, and its barriers were up to 54% higher. In longer cells GaN's values moved by under 1%, and the energy and barrier of PbTiO₃'s 90° wall by 1.5 and 11%.", "series": ["The 180° wall on (110), in bulk BaTiO₃ that is strained across its polar axis, changing the biaxial strain"], "lab_check": "No measured barrier or binding energy was found, nor any directly measured wall energy, so those are unchecked. The check on walls' widths was missed. In the main method PbTiO₃'s 90° wall has a width 2ξ of 3.5 Å, against 10 to 15 Å imaged at room temperature (65 to 77% less), and its energy of 70 mJ/m² is 40% above an estimate from those images (both as quoted in arXiv:cond-mat/0109257). Its 180° wall on SrTiO₃'s lattice goes from −90% to +90% in 1.4 cells, against 2 to 3 (arXiv:2209.01912). BaTiO₃'s 90° wall couldn't be compared, since its unstrained tetragonal phase is unstable at 0 K. PbTiO₃'s c/a is 1.086 in the main method and 1.167 in plain r²SCAN, against 1.064 at room temperature (2 and 10% more; doi:10.1107/S2052520616005114). Fe paired with an oxygen vacancy pins walls more than Nb does, as the hardening of PZT suggests (PMC5458888).", "doubts": ["Some of these results are doubtful; see the notes after them."], "wall_energy_mJ_per_m2": {"r²SCAN+rVV10": 12.7, "r²SCAN": 18.4, "PBEsol": 13.2}, "barrier_to_one_step_mJ_per_m2": {"r²SCAN+rVV10": 27.8, "PBEsol": 22.6, "LDA": 31.2, "HSE06": 37.2}, "frame": "The wall lies in the xy plane, with the domain A above it and B below, and a step moves it upwards, so that B grows. From the non-polar parent, A's cations are shifted against its anions towards +x, and B's towards −x, and at a 90° wall both towards +z as well. A row is a line of atoms along x.", "in_r²SCAN+rVV10": {"single_domain": {"lattice_Å": {"a": 3.947, "c": 4.093}, "tensile_stress_GPa": {"a": -1.5, "c": 0.0}, "change_of_polarisation_as_the_wall_passes_by_Berry_phases_µC_per_cm2": 75.1}, "expansion_across_the_wall_pm": 1, "offset_of_A's_Ti_lattice_from_B's_along_x_and_y_pm": [24, -1], "width_2ξ_of_a_tanh_profile_Å": 3.2, "rows_across_the_wall": {"columns": "element, height above the wall (Å), shift along x (Å) from the middle of its 12 or 6 oxygens", "rows": ["Ba -7.0 -0.101", "Ti -7.0 -0.173", "Ba -4.2 -0.101", "Ti -4.2 -0.171", "Ba -1.4 -0.050", "Ti -1.4 -0.158", "Ba 1.4 0.051", "Ti 1.4 0.159", "Ba 4.2 0.101", "Ti 4.2 0.171", "Ba 7.0 0.101", "Ti 7.0 0.173"]}, "bonds_and_charges": {"about": "An ion's neighbours are the counter-ions within 1.27 times the mean of its three shortest bonds.", "in_a_domain": {"Ba": {"ions_by_number_of_neighbours": {"12": 1}, "shortest_mean_longest_bond_Å": [2.784, 2.827, 2.904], "least_and_most_Bader_charge": [1.57, 1.57]}, "Ti": {"ions_by_number_of_neighbours": {"6": 1}, "shortest_mean_longest_bond_Å": [1.832, 2.002, 2.261], "least_and_most_Bader_charge": [2.3, 2.3]}, "O": {"least_and_most_Bader_charge": [-1.3, -1.27]}}, "within_2.9_Å_of_the_wall": {"O": {"least_and_most_Bader_charge": [-1.3, -1.27]}, "Ba": {"ions_by_number_of_neighbours": {"12": 2}, "shortest_mean_longest_bond_Å": [2.776, 2.828, 2.902], "least_and_most_Bader_charge": [1.57, 1.57]}, "Ti": {"ions_by_number_of_neighbours": {"6": 2}, "shortest_mean_longest_bond_Å": [1.843, 2.002, 2.25], "least_and_most_Bader_charge": [2.3, 2.3]}}, "the_same_at_the_top_of_the_step": {"Ba": {"ions_by_number_of_neighbours": {"12": 3}, "shortest_mean_longest_bond_Å": [2.765, 2.828, 2.919], "least_and_most_Bader_charge": [1.57, 1.57]}, "Ti": {"ions_by_number_of_neighbours": {"6": 3}, "shortest_mean_longest_bond_Å": [1.841, 2.002, 2.253], "least_and_most_Bader_charge": [2.3, 2.31]}, "O": {"least_and_most_Bader_charge": [-1.32, -1.27]}}}, "step": {"wall's_area_in_the_cell_Å2": 22.8, "images'_energies_meV": [0, 1, 13, 32, 40, 17, 0], "share_of_the_step's_dipole_by_formal_charges": [0.0, 0.05, 0.2, 0.36, 0.5, 0.76, 1.0], "furthest_move": "Ti, by 0.24 Å", "field_that_would_tilt_every_image_below_the_start_to_first_order_MV_per_cm": 3.0}}, "in_r²SCAN": {"lattice_Å": {"a": 3.952, "c": 4.145}, "tensile_stress_GPa": {"a": -1.4, "c": 0.0}, "change_of_polarisation_as_the_wall_passes_by_Berry_phases_µC_per_cm2": 85.8, "width_2ξ_Å": 3.1}, "in_PBEsol": {"lattice_Å": {"a": 3.936, "c": 4.072}, "tensile_stress_GPa": {"a": -1.5, "c": 0.0}, "change_of_polarisation_as_the_wall_passes_by_Berry_phases_µC_per_cm2": 74.4, "width_2ξ_Å": 3.2}, "band_edges": {"about": "On the k-mesh, with the potentials lined up in the middles of the domains.", "r²SCAN+rVV10": {"gap_of_a_single_domain_eV": 2.29, "gap_of_the_cell_with_walls_eV": 2.365, "shifts_of_its_valence_and_conduction_edges_eV": [-0.01, 0.06]}, "HSE06": {"gap_of_a_single_domain_eV": 3.379, "gap_of_the_cell_with_walls_eV": 3.454, "shifts_of_its_valence_and_conduction_edges_eV": [-0.02, 0.06]}}, "structure_in_r²SCAN+rVV10": {"about": "The atoms within 5.5 Å of the plane where the domains were joined, in Å.", "cell": [[4.093, 0.0, 0.0], [0.0, 5.582, 0.0], [-0.001, 2.772, 30.73]], "atoms": ["Ba -0.056 2.699 -4.189", "Ti 1.921 -0.066 -4.193", "O 0.085 -0.108 -4.188", "O 2.070 4.063 -2.785", "O 2.072 1.271 -2.793", "Ba -0.033 -0.093 -1.394", "Ti 1.919 2.724 -1.401", "O 0.076 2.681 -1.398", "O 2.037 1.268 0.009", "O 2.039 4.060 0.000", "Ba 0.017 2.696 1.397", "Ti 2.157 5.513 1.398", "O -0.093 5.470 1.404", "O 2.004 4.058 2.803", "O 2.004 1.269 2.794", "Ba 0.038 5.485 4.192", "Ti 2.154 2.720 4.190", "O -0.103 2.678 4.194"]}, "notes_on_the_results": {"doubts": ["In r²SCAN+rVV10: Even in the middles of the domains, atoms lie up to 0.05 Å from the perfect crystal's places, so the two walls may feel each other.", "In r²SCAN: Another start fell lower, by changing the domains themselves.", "In r²SCAN: The step's two ends should be alike, but differ by 15% of its barrier."]}, "run_times": ["r²SCAN+rVV10 relaxation of the unit cell in our DFT code, with starts or steps proposed by the learned potential PET-MAD, and its Berry phases, 2 runs (5 atoms): 32 to 33 s each on 8 vCPUs (AMD EPYC).", "r²SCAN+rVV10 relaxations and elastic bands of a clean wall in our DFT code, with starts or steps proposed by the learned potential PET-MAD (55 atoms): 1,106 s on 8 vCPUs (AMD EPYC).", "r²SCAN+rVV10 single points in our DFT code, with a search for lower electronic states (55 atoms): 128 s on 16 vCPUs (AMD EPYC).", "LDA single points in our DFT code, with a search for lower electronic states (55 atoms): 34 s on 16 vCPUs (AMD EPYC).", "HSE06 single points in our DFT code, with a search for lower electronic states (55 atoms): 40 s on one H200.", "r²SCAN relaxation of the unit cell in our DFT code, with starts or steps proposed by the learned potential PET-MAD, and its Berry phases, 2 runs (5 atoms): 33 s each on 8 vCPUs (AMD EPYC).", "r²SCAN relaxations and elastic bands of a clean wall in our DFT code, with starts or steps proposed by the learned potential PET-MAD (55 atoms): 1,091 s on 8 vCPUs (AMD EPYC).", "r²SCAN single points in our DFT code, with a search for lower electronic states (55 atoms): 173 s on 16 vCPUs (AMD EPYC).", "PBEsol relaxation of the unit cell in our DFT code, with starts or steps proposed by the learned potential PET-MAD, and its Berry phases, 2 runs (5 atoms): 22 to 43 s each on 8 vCPUs (AMD EPYC).", "PBEsol relaxations and elastic bands of a clean wall in our DFT code, with starts or steps proposed by the learned potential PET-MAD (55 atoms): 504 s on 8 vCPUs (AMD EPYC).", "PBEsol single points in our DFT code, with a search for lower electronic states (55 atoms): 61 s on 8 vCPUs (AMD EPYC)."]}